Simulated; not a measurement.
{"formula": "Cu2S", "space_group": "Pn-3m", "property": "orbital make-up of the electronic states", "method": {"name": "r²SCAN, with Löwdin's projections of the states", "program": "our DFT code", "known_error": "In our tests on 61 crystals, our DFT code and VASP agreed within 0.05 eV on a centre and 1 point on a share nine times in ten, but another choice of orbitals often changes a share by 10 to 60% of itself, and typically moves a centre by 0.1 eV, or by 0.3 for an early metal's d and 0.7 for a metal's p."}, "notes": ["Our DFT code projects the states on free atoms' orbitals, made orthogonal by Löwdin's method, and our own script averages over energy, so counts and shares are approximate.", "A shell's centre is the mean energy of the middle 80% of its filled states, over all its element's atoms, and its marks are the means around their 10% and 90% points. Its count includes its share of the bonds, so a formally empty shell has one too.", "Energies are from the valence-band top, and states are counted down to −12 eV, or −17 for S 3p. A shell may have gaps between its marks, so its centre is a mean and needn't be a level. Weight in a distant band can pull a mark far out, and the centre too.", "The shares of the highest filled and the lowest empty state are means over any states that are degenerate with them. Those within 0.3 eV can differ, since a flatter band nearby can outweigh that state.", "The remaining notes are on the crystal's structure and ground state.", "r²SCAN puts Cu's and Ag's filled d levels too high, so such a compound's gap is typically 0.6 to 1.1 eV too narrow, and can close."], "caution": "Some of these results are doubtful; see the notes after them.", "values": {"filled_shells": {"Cu 3d": {"electrons_per_atom": 9.7, "centre_eV": -1.55, "lower_mark_eV": -2.9, "upper_mark_eV": -0.8}, "S 3p": {"electrons_per_atom": 5.0, "centre_eV": -4.03, "lower_mark_eV": -5.6, "upper_mark_eV": -0.7}}, "shares_within_0.3_eV_of_the_valence_band_top_percent": {"Cu 3d": 64, "S 3p": 21, "the rest": 16}, "shares_within_0.3_eV_of_the_conduction_band_bottom_percent": {"Cu 3d": 2, "S 3p": 1, "the rest": 97}, "shares_of_the_highest_filled_state_percent": {"Cu 3d": 63, "S 3p": 18, "the rest": 18}, "shares_of_the_lowest_empty_state_percent": {"the rest": 100}}, "structure": {"origin_choice": 2, "cell": {"a": 4.907}, "sites": [["Cu", "4b", 0, 0, 0], ["S", "2a", 0.25, 0.25, 0.25]], "relaxed_in": "r²SCAN", "starting_structure": "a calculated one from the Open Quantum Materials Database"}, "ground_state": {"method": "r²SCAN", "program": "our DFT code", "energy_above_hull_meV_per_atom": 101, "magnetic_order": "none"}, "notes_on_the_results": {"notes": ["The rest of the states lies in shells that aren't named, such as most elements' outer s, or in no orbital, as between the atoms. At the conduction-band bottom it is so large that the named shells are a poor description. Most metals' empty p shells aren't projected on, so their neighbours' counts and shares take in part of that weight.", "The remaining notes are on the crystal's structure and ground state.", "Another structure of this formula, one from the Materials Project in space group P2_1/c, lies 82 meV per atom below the crystal.", "Another structure of this formula, one from the Materials Project in space group P4_32_12, lies 76 meV per atom below the crystal."]}, "run_times": {"this_property": ["Our DFT code, r²SCAN single point with density of states (6 atoms, 5×5×5 k-mesh, 12×12×12 k-mesh for the density of states): 15 s on 4 vCPUs (Intel Xeon)."]}}